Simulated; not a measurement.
{"formula": "HfV2O6", "space_group": "C2/m", "property": "a calculation that gave no result", "of": {"calculation": "magnetocrystalline anisotropy", "settings": {"functional": "r2SCAN", "self-consistent": false}}, "method": {"name": "magnetocrystalline anisotropy, for the crystal as relaxed in r²SCAN+U (U = 1 eV on V)", "program": "dft"}, "notes": ["The remaining notes are on the crystal's structure and ground state.", "r²SCAN+U can choose the wrong magnetic order, or give one to a crystal that really has none.", "A U can give moments to a compound with one d electron that really has none, as it does the metal SrVO₃, and VO₂, whose ions really pair."], "structure": {"cell": {"a": 10.33, "b": 3.385, "c": 7.069, "beta": 97.7}, "sites": [["Hf", "2a", 0, 0, 0], ["V", "4i", 0.2534, 0, 0.677], ["O", "4i", 0.1188, 0, 0.7857], ["O", "4i", 0.1926, 0, 0.4003], ["O", "4i", 0.397, 0, 0.8784]], "relaxed_in": "r²SCAN+U (U = 1 eV on V)", "starting_structure": "a calculated one from the Alexandria database"}, "ground_state": {"method": "r²SCAN+U", "program": "dft", "energy_above_hull_meV_per_atom": 57, "magnetic_order": "antiferromagnetic"}, "notes_on_the_results": {"notes": ["The anisotropy is not settled, since second variation couldn't be solved, and self-consistent runs alone aren't made for an order of so low a symmetry. The finest k-mesh has 90 points, with a smearing of 0.05 eV."]}, "run_times": {"this_calculation": ["r²SCAN single point with force-theorem magnetic anisotropy, stopped by an error (18 atoms, 54 k-points, spin-polarised): 32 s on 16 vCPUs (AMD EPYC).", "r²SCAN single point (18 atoms, 54 k-points, spin-polarised): 29 s on 4 vCPUs (AMD EPYC).", "r²SCAN single point (18 atoms, 90 k-points, spin-polarised): 17 s on 16 vCPUs (AMD EPYC).", "pymatgen, Ewald sums of magnetic dipoles: 1 s on 4 vCPUs (AMD EPYC).", "Together these used 15 vCPU-minutes."]}}